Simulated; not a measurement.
{"formula": "Cu2CoSnS4", "space_group": "I-42m", "property": "the optical frequencies, with the atoms that move in each", "method": {"name": "lattice dynamics at Γ, starting from the crystal as relaxed in vdW-DF-cx", "program": "VASP 6.6.1", "run_in": "vdW-DF-cx", "as_run": ["VASP calculated the vibrations at Γ from displacements in vdW-DF-cx, for the relaxed crystal, in its magnetic order and averaged over that order's domains."], "in_general": "The harmonic frequencies at the zone centre of the primitive cell are calculated in the ground state's own method and magnetic order, for a metal or an insulator. They leave out the longitudinal shift, anharmonicity and the rest of the zone, so they can't show that a crystal is stable. Against 15 or more crystals' measurements, r²SCAN's and HSE06's highest frequency was typically 2 or 3% off, more if soft. Our DFT code gives the force constants, or VASP the forces on displaced atoms, from which our own scripts take them. The scripts impose the crystal's symmetry and the acoustic sum rule, and find the modes.", "caveats": ["The ground state's runs didn't search the filling of the open d or f shell, so a state of lower energy, perhaps with a gap, may have been missed."]}, "values": {"lowest_optical_vibration_at_Γ_in_cm⁻¹": 75, "highest_vibration_at_Γ_without_the_longitudinal_shift_in_cm⁻¹": 331}, "structure": {"cell": {"a": 5.352, "c": 10.557}, "sites": [["Cu", "4d", 0, 0.5, 0.25], ["Co", "2a", 0, 0, 0], ["Sn", "2b", 0, 0, 0.5], ["S", "8i", 0.2289, 0.2289, 0.1316]], "relaxed_in": "vdW-DF-cx", "starting_structure": "a measured one from the Crystallography Open Database"}, "notes_on_the_results": {"notes": ["VASP calculated the vibrations at Γ from displacements in vdW-DF-cx, for the relaxed crystal, in its magnetic order and averaged over that order's domains.", "Optical vibrations at Γ in cm⁻¹, each with the element that has the largest share of its kinetic energy: 75 (×2, 45% Cu), 85 (88% Cu), 101 (×2, 47% Cu), 102 (51% Sn), 167 (65% Cu), 171 (×2, 50% Cu), 254 (100% S), 270 (×2, 72% S), 284 (100% S), 309 (×2, 83% S), 309 (88% S), 311 (69% S), 312 (100% S), 328 (×2, 74% S), 331 (73% S).", "Each element's frequency in cm⁻¹, if one of its atoms moved in every primitive cell, all in step, with the other atoms held, as a root mean square over sites and directions: Cu 145, Co 205, Sn 153 and S 275. The root mean square of all the frequencies at Γ, with the three acoustic ones as zero, is 227 cm⁻¹."]}, "run_times": {"this_calculation": ["VASP, vdW-DF-cx forces in one displaced cell for Γ phonons, 26 runs (16 atoms, 375 k-points, spin-polarised): 41 to 92 min each on 16 vCPUs, summing to 25 h."]}}